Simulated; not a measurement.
{"formula": "RhH", "space_group": "Fm-3m", "property": "surface energy and work function", "of": {"face": "(1 1 0)", "termination": "RhH, with RhH at 1.42 Å beneath it as cut"}, "method": {"name": "r²SCAN on a slab", "program": "dft", "known_error": "In our r²SCAN tests on four faces of Fe and Ni, work functions were 0.25 to 1.0 eV too low, and Fe's mean surface energy matched measurement; other magnets' are untested."}, "notes": ["The slab was started in the crystal's magnetic order, and no other was tried at the face.", "The surface stress is rough: in our test on one face of a metal, it went from 0.8 to 1.9 N/m with the mesh and the thickness.", "The moments are sizes, for each element's outermost atoms, however deep those lie. Each is within a sphere whose radius is about 0.4 of its atom's shortest bond, so a change in that bond at the face changes the value by that alone.", "The cut breaks 52.5 Rh–Rh (2.84 Å) and 35.0 Rh–H (2.01 Å) bonds per nm², for the two new faces together.", "The slab is bare and stoichiometric. A learned potential (PET-OMat) chose its cut and starting positions, from which r²SCAN relaxed it, with its middle held. A reconstruction may have been missed, and no other thickness was tried.", "The remaining notes are on the crystal's structure and ground state.", "r²SCAN can give a metal moments that are too large, or that the real one lacks, and can choose the wrong order."], "caution": "The crystal's structure or ground state is in some doubt; see the notes after the results.", "structure": {"cell": {"a": 4.02}, "sites": [["Rh", "4a", 0, 0, 0], ["H", "4b", 0.5, 0.5, 0.5]], "relaxed_in": "r²SCAN", "starting_structure": "a calculated one from the Materials Project", "slab": {"atoms": 16, "thickness_A": 11.4, "surface_cell": {"a": 2.84, "b": 4.02, "gamma": 90.0}}}, "values": {"surface_energy_J_per_m2": 1.73, "work_function_eV": 4.53, "tensile_surface_stress_averaged_over_directions_N_per_m": 1.9, "outer_atoms_move_out_from_slab_middle_A": {"Rh": -0.12, "H": -0.1}, "moment_within_spheres_of_topmost_atoms_μB": {"Rh": 0.57}, "their_moment_within_spheres_in_the_crystal_μB": {"Rh": 0.63}}, "ground_state": {"method": "r²SCAN", "program": "dft", "energy_above_hull_meV_per_atom": 73, "magnetic_order": "ferromagnetic"}, "notes_on_the_results": {"notes": ["Another cut of this face gives 1.68 J/m².", "The remaining notes are on the crystal's structure and ground state.", "The ground state leaves out spin–orbit coupling, which is strong on Rh, and can change or remove the moments, and with them the order and any gap."]}, "run_times": {"this_property": ["The learned potential PET-OMat, first guess at the structure, which DFT may not use (2 atoms): 7 s on 4 vCPUs (Intel Xeon).", "The learned potential PET-OMat, screening and relaxations of candidate slabs, 3 runs (at most 96 atoms): from 23 s (1 face) to 88 s (7 faces) on 16 vCPUs, summing to 2.4 min.", "r²SCAN relaxation in a fixed cell, 5 runs (spin-polarised, cell with vacuum): from 11 s (14 atoms, 169 k-points, 4 steps) to 52 s (32 atoms, 65 k-points, 5 steps) on 16 vCPUs (AMD EPYC), summing to 2.1 min.", "r²SCAN single point, 6 runs (spin-polarised): from 12 s (14 atoms, 361 k-points, cell with vacuum) to 1.8 min (28 atoms, 209 k-points, cell with vacuum) on 16 vCPUs, summing to 4.3 min.", "r²SCAN single point, 4 runs (spin-polarised): from 40 s (2 atoms, 10,108 k-points) to 99 s (4 atoms, 5,852 k-points) on 4 vCPUs (Intel Xeon), summing to 4.5 min.", "Together these used 2.7 vCPU-hours.", "These runs were for 5 cuts of its faces together."]}}